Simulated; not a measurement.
{"formula": "PdS2", "space_group": "Pbca", "property": "point defect", "of": {"defect": "Pd vacancy"}, "method": {"name": "r²SCAN+rVV10 supercell at one k-point, searched from several starting structures in PBEsol, corrected for its size, and set against HSE06's band edges", "program": "VASP 6.6.1, with our DFT code for the band edges and the permittivity, and pydefect 0.10.1 for the correction", "known_error": "This sort of defect wasn't checked systematically, but donors' levels deeper than 0.1 eV were 0.4 eV from measured ones on average, and anion vacancies' 0.6 eV; formation energies were 0.5 eV off for Schottky and Frenkel pairs, nearly all in halides, and a like calculation of neutral oxygen vacancies was 0.8 eV off; those tests had no host whose gap r²SCAN closes."}, "notes": ["Two or more of the vacancy's holes can bond the anions around it in many ways, and the search began from few of those. In our tests on cations' vacancies a wider one lowered some states by over 1 eV, and changed the stable charges of 25 of 38, mostly by adding a positive one low in the gap. So at the charges that hold that many holes the energy may be too high, and a stable charge or a level may be missing or wrong. Whether a charge more positive than −1 is stable isn't known, since that turns on an energy that this method can't give."], "caution": "Some of these results are doubtful; see the notes after them.", "values": {"host_band_gap_eV": 0.86, "stable_charges": [-1, -2], "further_charges_may_be_stable": true, "transition_levels": [{"charges": "-1/-2", "above_valence_band_eV": null, "below_conduction_band_eV": null}], "formation_energy_with_fermi_level_at_valence_band_top_eV": {"-1": null, "-2": 1.73}, "formation_energy_with_fermi_level_in_mid_gap_eV": 0.87, "growth_for_these_energies": {"favours_the_defect": "most", "chemical_potentials_from_elements_at_0_K_eV": {"Pd": -1.03}, "in_equilibrium_with": ["elemental S"]}, "opposite_growth": {"chemical_potentials_from_elements_at_0_K_eV": {"Pd": -0.85}, "in_equilibrium_with": ["solid PdS from the Materials Project"], "adds_to_formation_energy_eV": 0.18}}, "structure": {"cell": {"a": 5.479, "b": 5.562, "c": 7.511}, "sites": [["Pd", "4a", 0, 0, 0], ["S", "8c", 0.1049, 0.1104, 0.4175]], "relaxed_in": "r²SCAN+rVV10", "starting_structure": "a measured one from the Crystallography Open Database"}, "ground_state": {"method": "r²SCAN+rVV10", "program": "our DFT code", "energy_above_hull_meV_per_atom": 0, "magnetic_order": "none"}, "notes_on_the_results": {"notes": ["Charges from +2 to −2 were calculated, in a supercell of 48 atoms whose images lie 10.8 Å apart. There, at one mean-value k-point, away from Γ, VASP relaxed twelve defect structures with PBEsol, and then, with r²SCAN+rVV10, the best at each charge that the defect held. A relaxation stops, often at its first step in the second functional, once it is predicted to gain under 4 meV more in the first or 8 meV in the second, and that gain is counted. One that runs out of steps may have up to 50 meV left. The size correction (after Kumagai and Oba) uses a static permittivity of 6.8 to 16.5 by axis. That permittivity may not be converged.", "Aligned by the mean electrostatic potential, HSE06's valence-band top lies 0.53 eV below r²SCAN+rVV10's, and its conduction-band bottom 0.26 eV above r²SCAN+rVV10's, whose gap is 0.07 eV with the supercell's settings. Unless it is said below, a deep level stays put while those edges move, so its depth changes by that edge's shift.", "The level (−1/−2) isn't settled: at a charge of −1, no state was found that holds its hole, but with a calculated band mass of 0.69 free-electron masses that would be bound too tightly for a hydrogen-like model. It isn't known whether the defect can turn positive.", "At a charge of −2, its 4 nearest S (at first 2.33 Å away) move by up to 0.2 Å outwards and 0.1 Å inwards.", "These further numbers aren't settled. With a calculated band mass of 0.69 free-electron masses, a hydrogen-like model would bind the hole at a charge of −1 by roughly 0.25 eV, though it doesn't hold for so tight an orbit.", "These numbers aren't settled, and are only for information. With the Fermi level at the valence-band top, the formation energy came out at 1.41 eV or less at a charge of 0 and 1.48 eV or less at −1. A bound isn't a run's energy, but that of the next charge with a weakly bound carrier added.", "The remaining notes are on the crystal's structure and ground state.", "Learned potentials relaxed some other structures of this formula and put them higher, and DFT didn't calculate them, so one may still be lower.", "In r²SCAN+rVV10, a gap as narrow as this crystal's is often half the real one, or less."]}, "run_times": {"this_property": ["Our DFT code, r²SCAN single point, 2 runs (12 atoms): 6 s (36 k-points) and 14 s (200 k-points) on 4 vCPUs (Intel Xeon).", "Our DFT code, r²SCAN single point with band energies, 3 runs (12 atoms, 96 k-points): from 10 s (bands at 4 k-points) to 24 s (bands at 117 k-points) on 4 vCPUs (Intel Xeon 6975P-C), summing to 47 s.", "Our DFT code, r²SCAN single point with band energies (12 atoms, 96 k-points, bands at 16 k-points): 3 s on one H100 GPU.", "Our DFT code, HSE06 single point with band energies (12 atoms, 64 k-points, bands at 4 k-points): 50 s on 16 vCPUs (AMD EPYC).", "Our DFT code, HSE06 single point (12 atoms, 64 k-points): 26 s on 16 vCPUs (AMD EPYC).", "Our DFT code, r²SCAN DFPT Γ-point phonons, permittivity and Born charges with their ground state (12 atoms, 96 k-points, further k-points of its own for the field's response): 5 s on one H100 GPU.", "pydefect, finite-size charge corrections, 10 runs: 2 to 3 s each on 4 vCPUs (Intel Xeon), summing to 21 s.", "Its runs, timed or not, include those on the perfect crystal, and any on an element, but not those behind its hull of competing phases."]}}